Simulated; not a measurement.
{"formula": "AgTaP2O6(P2O7)", "space_group": "P2_12_12_1", "property": "elastic stiffness", "method": {"name": "r²SCAN, from the stresses under strains of about 1% with the atoms relaxed, at 0 K", "program": "dft", "known_error": "In our tests of r²SCAN on semiconductors and insulators without moments, the bulk modulus was typically 6% from the measured one (167 crystals), and the shear modulus 4%, mostly too high (57)."}, "notes": ["The constants are the independent ones, in Voigt's notation, with x along a and y in the plane of a and b.", "The first three moduli are a polycrystal's, as Hill's means of Reuss's and Voigt's bounds, and they give the sound speeds and the Debye temperature. The hydrostatic bulk modulus is a single crystal's, in the limit of zero pressure. The minimum conductivity is Cahill's estimate of what vibrations alone would carry in the same solid fully disordered, at high temperature, and isn't the crystal's.", "An elastically stable crystal can still have unstable vibrations.", "The values leave out spin–orbit coupling.", "The remaining notes are on the crystal's structure and ground state.", "r²SCAN puts Cu's and Ag's filled d levels too high, so such a compound's gap is typically 0.8 to 1.5 eV too narrow, and can close.", "With spin–orbit coupling a gap in r²SCAN is usually too narrow, so it needn't be nearer the real one than the gap without."], "caution": "The crystal's structure or ground state is in some doubt; see the notes after the results.", "structure": {"cell": {"a": 7.098, "b": 8.304, "c": 17.458}, "sites": [["Ag", "4a", 0.2084, 0.2131, 0.4794], ["Ta", "4a", 0.2293, 0.777, 0.7144], ["P", "4a", 0.0651, 0.808, 0.4249], ["P", "4a", 0.0866, 0.3975, 0.9246], ["P", "4a", 0.0993, 0.4002, 0.6611], ["P", "4a", 0.0995, 0.8465, 0.1711], ["O", "4a", 0.0066, 0.2805, 0.9893], ["O", "4a", 0.0147, 0.8413, 0.6476], ["O", "4a", 0.0733, 0.5694, 0.9426], ["O", "4a", 0.0766, 0.3008, 0.2818], ["O", "4a", 0.0708, 0.8527, 0.0878], ["O", "4a", 0.0825, 0.8274, 0.8043], ["O", "4a", 0.1063, 0.2673, 0.1239], ["O", "4a", 0.1073, 0.4109, 0.5775], ["O", "4a", 0.1301, 0.5595, 0.7053], ["O", "4a", 0.1593, 0.9622, 0.4118], ["O", "4a", 0.1749, 0.0024, 0.2085], ["O", "4a", 0.1995, 0.6556, 0.4149], ["O", "4a", 0.2426, 0.7118, 0.1989]], "relaxed_in": "r²SCAN", "starting_structure": "a measured one from the Crystallography Open Database"}, "values": {"bulk_modulus_GPa": 36.3, "shear_modulus_GPa": 28.1, "young_modulus_GPa": 67.1, "poisson_ratio": 0.19, "elastically_stable": true, "elastic_constants_GPa": {"C11": 82.7, "C12": 19.4, "C13": 24.9, "C22": 133, "C23": 5.6, "C33": 43.1, "C44": 13.8, "C55": 38.4, "C66": 38.6}, "density_g_per_cm3": 4.01, "hydrostatic_bulk_modulus_GPa": 32.9, "bulk_modulus_bounds_GPa": [32.9, 39.8], "shear_modulus_bounds_GPa": [24.2, 32.1], "universal_anisotropy_index": 1.8, "bulk_over_shear_modulus": 1.29, "young_moduli_along_x_y_z_GPa": [66.3, 128, 35.6], "linear_compressibilities_along_x_y_z_per_TPa": [4.76, 6.01, 19.7], "longitudinal_sound_speed_km_per_s": 4.29, "transverse_sound_speed_km_per_s": 2.65, "mean_sound_speed_km_per_s": 2.92, "debye_temperature_K": 365, "minimum_lattice_thermal_conductivity_W_per_m_K": 0.94}, "ground_state": {"method": "r²SCAN", "program": "dft", "energy_above_hull_meV_per_atom": 0, "magnetic_order": "none"}, "notes_on_the_results": {"notes": ["The remaining notes are on the crystal's structure and ground state.", "The ground state's band edges weren't searched for again with spin–orbit coupling, so its gap with that may be too wide."]}, "run_times": {"this_property": ["r²SCAN relaxation in a fixed cell for the elastic constants, 4 runs (76 atoms, 24 k-points): from 10 s to 11 s (both of those: 9 steps) on one H100 GPU, summing to 41 s.", "r²SCAN relaxation in a fixed cell for the elastic constants, 2 runs (76 atoms, 24 k-points, 8 steps): 1.9 to 2.9 min each on 16 vCPUs.", "r²SCAN relaxation in a fixed cell for the elastic constants (76 atoms, 24 k-points, 2 steps): 3.6 min on 4 vCPUs (Intel Xeon 6975P-C).", "Together these used 91 vCPU-minutes and 41 s of an H100."]}}